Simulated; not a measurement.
{"formula": "Ti2Rh3Ge", "space_group": "Cmmm", "property": "orbital make-up of the electronic states", "method": {"name": "r²SCAN, with Löwdin's projections of the states", "program": "our DFT code", "known_error": "In our tests on 61 crystals, our DFT code and VASP agreed within 0.05 eV on a centre and 1 point on a share nine times in ten, but another choice of orbitals often changes a share by 10 to 60% of itself, and typically moves a centre by 0.1 eV, or by 0.3 for an early metal's d and 0.7 for a metal's p."}, "notes": ["Our DFT code projects the states on free atoms' orbitals, made orthogonal by Löwdin's method, and our own script averages over energy, so counts and shares are approximate.", "A shell's centre is the mean energy of the middle 80% of its filled states, over all its element's atoms, and its marks are the means around their 10% and 90% points. Its count includes its share of the bonds, so a formally empty shell has one too.", "Energies are from the Fermi level, and states are counted down to −12 eV, or −17 for Ti 3d, Ge 4s and Ge 4p. A shell may have gaps between its marks, so its centre is a mean and needn't be a level. Weight in a distant band can pull a mark far out, and the centre too.", "Densities of states are of both spins, and are converged to about 5%, except beside narrow peaks and in dips. Those at the Fermi level are averaged over about 0.1 eV, so beside a steep edge they take in its tail.", "The rest of the states lies in shells that aren't named, such as most elements' outer s, or in no orbital, as between the atoms. Most metals' empty p shells aren't projected on, so their neighbours' counts and shares take in part of that weight."], "values": {"filled_shells": {"Ti 3d": {"electrons_per_atom": 2.7, "centre_eV": -2.82, "lower_mark_eV": -5.1, "upper_mark_eV": -0.3}, "Rh 4d": {"electrons_per_atom": 8.3, "centre_eV": -3.4, "lower_mark_eV": -5.2, "upper_mark_eV": -1.6}, "Ge 4s": {"electrons_per_atom": 1.4, "centre_eV": -9.64, "lower_mark_eV": -11.1, "upper_mark_eV": -2.5}, "Ge 4p": {"electrons_per_atom": 2.9, "centre_eV": -4.52, "lower_mark_eV": -6.4, "upper_mark_eV": -1.2}}, "states_at_the_fermi_level_per_eV_per_atom": 0.84, "mean_states_per_eV_per_atom_in_ranges_from_the_fermi_level": {"−1.5 to 0 eV": 0.52, "−0.3 to 0 eV": 0.61, "0 to 0.3 eV": 1.1, "0 to 1.5 eV": 1.21}, "shares_at_the_fermi_level_percent": {"Ti 3d": 56, "Rh 4d": 32, "Ge 4p": 6, "Ge 4s": 1, "the rest": 6}, "states_at_the_fermi_level_per_eV_per_atom_of_its_element": {"Ti 3d": 1.41, "Rh 4d": 0.53, "Ge 4s": 0.06, "Ge 4p": 0.3}}, "structure": {"cell": {"a": 4.06, "b": 12.177, "c": 3.5}, "sites": [["Ti", "4i", 0, 0.3362, 0], ["Rh", "2c", 0.5, 0, 0.5], ["Rh", "4j", 0, 0.1682, 0.5], ["Ge", "2a", 0, 0, 0]], "relaxed_in": "r²SCAN", "starting_structure": "a calculated one from the Alexandria database"}, "ground_state": {"method": "r²SCAN", "program": "our DFT code", "energy_above_hull_meV_per_atom": 97, "magnetic_order": "none"}, "notes_on_the_results": {"notes": ["Within 1.5 eV of the Fermi level the density of states, per eV and atom and averaged over about 0.1 eV, is highest (1.38) at +1.20 eV. Within 1.5 eV of the Fermi level it is lowest (0.38) at −0.55 eV."]}, "run_times": {"this_property": ["Our DFT code, r²SCAN single point with density of states (6 atoms, 810 k-points, 5,491-point k-mesh for the density of states): 18 s on 16 vCPUs (AMD EPYC)."]}}